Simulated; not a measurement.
{"material": "amorphous Hf₈₁Ba₁₉ oxide", "nominal_atomic_percent": {"Ba": 6.76, "Hf": 28.83, "O": 64.41}, "how_its_cells_were_made": "The learned potential PET-MAD-S 1.6 cooled 6 melts of about 101 atoms (starting temperature 4100 to 4500 K) at 90 to 99 K/ps, with its pressure corrected to DFT's, to 45% of their starting temperature, and then to 300 K in a few ps. VASP, in r²SCAN+rVV10 without spin, then relaxed each glass's atoms and volume at 0 K. Springs kept the hot anions from pairing. So fast a quench leaves more disorder than a real glass has, and the composition may really crystallise or unmix.", "cell": "Number 5 of 6. One cell's values scatter about the glass's.", "atoms_in_the_cell": {"Ba": 7, "Hf": 29, "O": 65}, "structure": {"method": "A learned potential's quench, last relaxed in r²SCAN+rVV10 by our DFT code.", "cubic_cell_side_angstrom": 11.368, "positions_angstrom": {"Ba": [[3.21, 9.29, 8.61], [9.03, 11.36, 7.83], [11.21, 3.24, 9.96], [5.82, 11.23, 5.9], [5.36, 2.07, 1.76], [2.86, 0.48, 4.22], [8.39, 7.77, 1.9]], "Hf": [[5.8, 9.92, 2.46], [7.31, 9.3, 10.08], [5.5, 7.77, 4.78], [5.34, 0.74, 9.33], [8.74, 10.5, 4.08], [3.06, 8.41, 3.05], [8.98, 2.6, 5.09], [4.99, 6.63, 10.35], [9.16, 0.09, 0.85], [6.87, 7.38, 7.59], [2.6, 11.07, 0.36], [0.28, 6.79, 8.43], [5.21, 4.05, 5.67], [3.3, 2.55, 7.32], [0.13, 1.78, 2.26], [2.17, 6.12, 6.15], [10.72, 4.76, 3.38], [10.06, 7.94, 5.43], [8.03, 5.48, 4.92], [2.55, 4.56, 2.95], [8.64, 5.94, 10.3], [0.26, 9.77, 2.58], [0.27, 3.46, 6.13], [8.43, 3.71, 1.27], [3.24, 3.46, 10.83], [10.84, 9.15, 10.42], [6.37, 3.65, 9.33], [5.32, 5.73, 2.18], [1.71, 6.59, 0.54]], "O": [[5.61, 8.59, 6.6], [10.16, 5.59, 9.17], [5.49, 0.25, 3.34], [10.88, 2.64, 4.14], [4.11, 10.94, 10.44], [9.4, 9.75, 5.89], [4.43, 4.66, 3.84], [4.37, 9.48, 4.33], [7.04, 9.2, 4.17], [10.53, 3.48, 1.68], [6.57, 10.69, 8.84], [1.69, 4.76, 10.99], [5.21, 3.52, 7.65], [3.19, 6.47, 2.13], [1.16, 4.81, 4.66], [8.79, 7.92, 10.69], [3.7, 10.04, 1.79], [9.17, 5.59, 0.82], [1.59, 9.43, 4.06], [3.86, 4.22, 1.33], [2.44, 2.8, 9.09], [5.15, 7.87, 2.66], [3.38, 7.11, 4.85], [0.28, 7.16, 6.27], [10.77, 1.21, 0.43], [2.75, 1.68, 0.33], [10.09, 8.96, 3.63], [6.11, 6.02, 6.01], [3.29, 4.52, 6.41], [1.87, 2.72, 2.81], [8.06, 3.92, 10.54], [3.27, 7.36, 10.87], [1.41, 8.38, 1.66], [8.19, 0.77, 5.11], [7.9, 10.56, 2.24], [4.46, 2.22, 5.46], [6.6, 4.22, 1.79], [2.27, 6.99, 7.97], [8.49, 6.99, 6.22], [8.02, 1.74, 1.05], [10.99, 8.7, 8.47], [6.77, 6.3, 3.58], [8.12, 8.64, 8.28], [4.11, 0.69, 7.79], [7.0, 1.88, 8.69], [9.68, 6.47, 3.9], [8.7, 3.99, 3.39], [10.08, 2.28, 6.77], [7.26, 3.64, 5.51], [10.22, 0.2, 2.93], [10.34, 9.61, 0.99], [6.41, 9.59, 0.47], [9.04, 10.59, 10.35], [0.39, 7.34, 10.54], [0.74, 4.84, 7.46], [1.33, 0.06, 2.07], [5.69, 8.1, 9.24], [5.18, 2.41, 10.52], [9.89, 4.53, 5.5], [0.84, 5.53, 2.19], [1.68, 2.05, 6.27], [6.18, 6.5, 0.48], [4.6, 4.76, 9.93], [6.96, 5.78, 9.0], [1.21, 10.21, 10.52]]}}, "density": {"method": "The volume that VASP's r²SCAN+rVV10 gave after the learned potential's quench.", "known_error": "It was 4% from the measured density (root mean square) in 45 oxide glasses and dense films.", "g_per_cm3": 8.11}, "thermal_conductivity": {"method": "Calculated by the harmonic theory of Allen and Feldman, in r²SCAN+rVV10 without spin, by our plane-wave PAW DFT code. That relaxed the cell's atoms again at its volume, to 0.003 eV/Å, and found its force constants by perturbation theory, at 500 eV and Γ. They were interpolated to 4×4×4 wavevectors, with the long-ranged forces of the Born charges. A mode's diffusivity sums its couplings to the others by the heat flux, and we gave that sum's delta function a Gaussian's standard deviation of 1 meV, which is four spacings of the lower half of the modes. The modes have Bose–Einstein statistics, and the structure is frozen at every temperature. Anharmonicity, the long free paths of sound waves, any electrons' heat and a film's interfaces are left out.", "known_error": "It usually reads low, and it failed its check on films. For about 55 bulk oxide glasses at room temperature, it gave a median 0.8 of the measured value, and 0.65 to 1.1 for eight in ten. About a quarter of those were measured as diffusivities, which we multiplied by our own heat capacities. For 19 oxide and nitride films the median was 0.8 too, but that range was 0.5 to 1.6, and it predicted the changes between one laboratory's films no better than assuming none. In–Zn and In–Ga–Zn oxides read 0.45 to 0.75, and no oxide of Hf or Zr could be checked. Other temperatures are nearly unchecked, and the cold values can be much lower still, as Si₃N₄'s was at 100 K.", "at_300_k_w_per_m_k": 0.679, "along_x_y_and_z_at_300_k_w_per_m_k": [0.71, 0.689, 0.637], "by_temperature_w_per_m_k": {"100 K": 0.348, "150 K": 0.468, "200 K": 0.561, "250 K": 0.629, "300 K": 0.679, "400 K": 0.741, "500 K": 0.776, "600 K": 0.796}}, "dielectric_response": {"method": "Perturbation theory in r²SCAN+rVV10 by our DFT code, on a shifted 2×2×2 mesh, with the ions' part from the harmonic modes at Γ. One soft mode can dominate that part in a cell.", "known_error": "These weren't themselves checked against measurements. In 356 oxide cells both constants were a median 2% above those of a method in VASP, whose static constant erred by about 25% against measured oxides. That one was 1.6 to 1.8 times too high for five of nine films with much La or Zr, and only 0.4 to 0.6 of the four highest measured constants, those of Nb₂O₅, SrTa₂O₆, LaLuO₃ and a bismuth borate.", "electronic_dielectric_constant": 3.93, "static_dielectric_constant": 16.1, "mean_born_charges_e": {"Ba": 2.83, "Hf": 4.79, "O": -2.44}}, "run_times": ["r²SCAN+rVV10 relaxation, perturbation theory with a field and Allen–Feldman sums in our DFT code (101 atoms): 997 s on 16 vCPUs (AMD EPYC)."]}